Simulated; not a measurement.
{"formula": "MoO3", "space_group": "Pna2_1", "property": "point defect", "of": {"defect": "Ta on Mo's site"}, "method": {"name": "DD-RSH-CAM supercell at one k-point, with the atoms held where r²SCAN left them after a search in PBEsol, and corrected for its size", "program": "VASP 6.6.1, with our DFT code for the band gap and the permittivities, and pydefect 0.10.1 for the correction", "known_error": "Four deep acceptors' levels were 0.4 to 1.2 eV deeper than measured."}, "notes": ["Charges from +3 to −1 were calculated, in a supercell of 64 atoms whose images lie 10.6 Å apart. There, at one mean-value k-point, away from Γ, VASP relaxed 16 defect structures with PBEsol, and then, with r²SCAN, the best at each charge that the defect held. A relaxation stops, often at its first step in the second functional, once it is predicted to gain under 4 meV more in the first or 8 meV in the second, and that gain is counted. One that runs out of steps may have up to 50 meV left. The size correction (after Kumagai and Oba) uses a static permittivity of 10 to 125 by axis.", "VASP then ran DD-RSH-CAM on five of the defect's structures and on the perfect cell, with the atoms held. Those are the states that were stable in r²SCAN or might become so, with any other spin that lay lowest in PBEsol but that neither of the two could hold, and the hybrid hasn't tested any other charge. The valence-band top is the perfect cell's highest level, moved by r²SCAN's step from its k-point to the true top, and the gap of 3.9 eV is DD-RSH-CAM's by our DFT code. DD-RSH-CAM's share of exact exchange falls from 100% at short range to 19% at long range, which is the inverse of the crystal's electronic permittivity, and is half way between at 0.4 Å. Where a band edge is made of d levels whose shell isn't full, DD-RSH-CAM's gap can be far too wide: by 1 to 3 eV in the monoxides from MnO to NiO (Liu et al., 2020, J. Phys.: Condens. Matter 32, 015502). In our tests it is 0.7 eV too wide in TiO₂, whose shell is empty, and in LiCoO₂, whose cobalt has no moment, it is 6.5 eV where HSE06 gives 4.2.", "Where Ta has a partly filled d or f shell, its levels are less sure, since its structures and spins come from semilocal functionals, and a hybrid too can misplace such a shell.", "Only the nearest neighbours are listed, so longer bonds may be left out.", "Spin–orbit coupling is left out, though it is strong in the 5d shell of Ta, so any level or spin that involves that shell is less sure.", "The remaining notes are on the crystal's structure and ground state.", "The gap in r²SCAN is typically 20 to 30% too narrow, by our tests."], "caution": "Some of these results are doubtful; see the notes after them.", "structure": {"cell": {"a": 5.587, "b": 5.423, "c": 7.163}, "sites": [["Mo", "4a", 0.0834, 0.006, 0], ["O", "4a", 0.0083, 0.9309, 0.2479], ["O", "4a", 0.1987, 0.2867, 0.4594], ["O", "4a", 0.2488, 0.271, 0.0362]], "relaxed_in": "r²SCAN", "starting_structure": "a calculated one from the Materials Project"}, "values": {"host_band_gap_eV": 3.9, "stable_charges": null, "transition_levels": [{"charges": "+2/-1", "above_valence_band_eV": null, "below_conduction_band_eV": null}]}, "ground_state": {"method": "r²SCAN", "program": "our DFT code", "energy_above_hull_meV_per_atom": 0, "magnetic_order": "none"}, "notes_on_the_results": {"notes": ["The study in r²SCAN has these doubts. The closed shell at a charge of +1 came out unstable beside a stable open one, from whose structure it wasn't started. So a lower form or spin of it may have been missed, and its energy and levels aren't settled. That charge may be the lowest in mid-gap, so the energy there isn't settled. The hybrid ran only on its structures, so a level beside a charge of +1 isn't settled here either.", "As the Fermi level rises through the gap, the defect's charge seems to go from +2 to −1. (+2/−1) isn't settled, and came out 2.24 eV above the valence-band top and 1.66 eV below the conduction-band bottom. It takes more than one electron at once (negative U), and there the charge +1 lies 0.43 eV higher and 0 lies 0.29 eV higher.", "Counting from the valence-band top, the study from r²SCAN's energies, in HSE06's gap of 3.1 eV, has (+3/+2) at 0.04 eV; (+2/−1) at 1.33 eV. That puts (+3/+2) 3.04 eV and (+2/−1) 1.75 eV below HSE06's conduction-band bottom. Not all of that study's levels are settled.", "At a charge of −1, it has 4 O at 1.82 to 1.98 Å, where Mo had 4 O at 1.73 to 1.91 Å. At a charge of +2, with one unpaired electron and 93% of the atoms' spin on two O, it has 6 O at 1.86 to 2.14 Å, where Mo had 4 O at 1.73 to 1.91 Å, and lies 0.7 Å off the site, and one O atom has moved 0.9 Å off its site, and two O have formed a bond of 1.36 Å.", "At a charge of 0, DD-RSH-CAM leaves a force of 2.3 eV/Å, net of any in the perfect cell, on an atom of a localised state that misses being stable by 0.29 eV, so that state might gain up to some tenths of an eV by relaxing.", "The remaining notes are on the crystal's structure and ground state.", "The crystal's relaxation began in space group Pc with 16 atoms in the primitive cell, and ended within 0.03 Å of the higher symmetry of space group Pna2_1."]}, "run_times": {"this_property": ["Our DFT code, r²SCAN DFPT permittivity and Born charges with their ground state (16 atoms, 72 k-points, further k-points of its own for the field's response): 19 s on 16 vCPUs (AMD EPYC).", "Our DFT code, RPA@r²SCAN dielectric matrix at one q-point with its ground state (16 atoms, 2 k-points, 905 empty bands, 150 eV screening cutoff): 15 s on 16 vCPUs (AMD EPYC).", "Our DFT code, DD-RSH-CAM single point (16 atoms, 54 k-points): 59 s on 16 vCPUs (AMD EPYC).", "Our DFT code, DD-RSH-CAM's screened stand-in single point with band energies (16 atoms, 54 k-points, bands at 3 k-points): 92 s on 16 vCPUs (AMD EPYC).", "Our DFT code, r²SCAN single point (16 atoms, 48 k-points): 7 s on 4 vCPUs (AMD EPYC).", "Our DFT code, HSE06 single point with band energies (16 atoms, 54 k-points, bands at 3 k-points): 83 s on 16 vCPUs (AMD EPYC).", "Our DFT code, r²SCAN single point with band energies (16 atoms, 96 k-points, bands at 4 k-points): 16 s on 4 vCPUs (AMD EPYC).", "Our DFT code, r²SCAN DFPT Γ-point phonons, permittivity and Born charges with their ground state (16 atoms, 72 k-points, further k-points of its own for the field's response): 53 s on 16 vCPUs (AMD EPYC).", "Our DFT code, r²SCAN DFPT Γ-point phonons with their ground state (16 atoms, 280 k-points): 2.0 min on 16 vCPUs (AMD EPYC).", "pydefect, finite-size charge corrections, 21 runs: 2 to 3 s each on 4 vCPUs (AMD EPYC), summing to 55 s.", "Its runs, timed or not, include those on the perfect crystal, and the semilocal search for the defect's structures."]}}